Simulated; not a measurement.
{"formula": "Ti6NbSb", "space_group": "Amm2", "property": "Bader charges", "method": {"name": "r²SCAN, with Bader's analysis of the density", "program": "our DFT code", "known_error": "In our tests on over 100 crystals, our DFT code's and VASP's mean charges of an element differed by 0.01 e in the median, and by about 0.3 e at most, in perchlorates, where our DFT code's match a calculation with all the electrons."}, "notes": ["Sites are numbered by element in the order of the structure's list, and are given only where an element's atoms differ by 0.05 e or more.", "A Bader charge is not an oxidation state: in a salt it's usually smaller, and in an alloy it also counts how the atoms share the space.", "Our own script averages the atoms' charges, and gives any maximum of the density on a bond between two like atoms of a non-metal or metalloid to those atoms.", "Electrons between the atoms, as in an electride, count as an atom's unless the density has a maximum there.", "The values leave out spin–orbit coupling.", "The remaining notes are on the crystal's structure and ground state.", "r²SCAN can give a metal moments that are too large, or that the real one lacks, and can choose the wrong order."], "caution": "The crystal's structure or ground state is in some doubt; see the notes after the results.", "values": {"mean_charges_e": {"Ti": 0.46, "Nb": -1.08, "Sb": -1.67}, "charges_of_unlike_sites_e": {"Ti1": 0.34, "Ti2": 0.31, "Ti3": 0.44, "Ti4": 0.61}, "mean_basin_volumes_Å3": {"Ti": 14.8, "Nb": 24.3, "Sb": 29.1}}, "structure": {"cell": {"a": 4.508, "b": 6.71, "c": 9.391}, "sites": [["Ti", "2a", 0, 0, 0], ["Ti", "2b", 0.5, 0, 0.2249], ["Ti", "4d", 0, 0.2275, 0.245], ["Ti", "4e", 0.5, 0.241, 0.483], ["Nb", "2a", 0, 0, 0.4921], ["Sb", "2b", 0.5, 0, 0.7365]], "relaxed_in": "r²SCAN", "starting_structure": "a calculated one from the Alexandria database"}, "ground_state": {"method": "r²SCAN", "program": "our DFT code", "energy_above_hull_meV_per_atom": 43, "magnetic_order": "antiferromagnetic"}, "notes_on_the_results": {"notes": ["The remaining notes are on the crystal's structure and ground state.", "In its magnetic order, a distortion strains the crystal by up to 0.2% and shifts atoms by up to 0.02 Å, which is averaged out in the structure that is given."]}, "run_times": {"this_property": ["Our DFT code, r²SCAN single point with Bader charges (16 atoms, 336 k-points, spin-polarised): 5.0 min on 16 vCPUs (AMD EPYC)."]}}